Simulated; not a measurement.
{"formula": "Ti2In5", "space_group": "P4/mbm", "property": "Bader charges", "method": {"name": "r²SCAN, with Bader's analysis of the density", "program": "our DFT code", "known_error": "In our tests on over 100 crystals, our DFT code's and VASP's mean charges of an element differed by 0.01 e in the median, and by about 0.3 e at most, in perchlorates, where our DFT code's match a calculation with all the electrons."}, "notes": ["Sites are numbered by element in the order of the structure's list, and are given only where an element's atoms differ by 0.05 e or more.", "A Bader charge is not an oxidation state: in a salt it's usually smaller, and in an alloy it also counts how the atoms share the space.", "Our own script averages the atoms' charges, and gives any maximum of the density on a bond between two like atoms of a non-metal or metalloid to those atoms.", "Electrons between the atoms, as in an electride, count as an atom's unless the density has a maximum there.", "The remaining notes are on the crystal's structure and ground state.", "r²SCAN can give a metal moments that are too large, or that the real one lacks, and can choose the wrong order."], "values": {"mean_charges_e": {"Ti": 1.03, "In": -0.41}, "charges_of_unlike_sites_e": {"In1": -0.48, "In2": -0.4}, "mean_basin_volumes_Å3": {"Ti": 13.3, "In": 24.9}}, "structure": {"cell": {"a": 10.026, "c": 3.004}, "sites": [["Ti", "4g", 0.1798, 0.6798, 0], ["In", "2c", 0, 0.5, 0.5], ["In", "8j", 0.064, 0.207, 0.5]], "relaxed_in": "r²SCAN", "starting_structure": "a measured one from the Crystallography Open Database"}, "ground_state": {"method": "r²SCAN", "program": "our DFT code", "energy_above_hull_meV_per_atom": 0, "magnetic_order": "antiferromagnetic"}, "run_times": {"this_property": ["Our DFT code, r²SCAN single point with Bader charges (14 atoms, 288 k-points, spin-polarised): 67 s on 16 vCPUs (Intel Xeon)."]}}